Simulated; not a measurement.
{"material": "amorphous SiO₂/largely crystalline HfO₂ with an oxide layer of 50% Sm and 50% Te", "family": "dipole layers between amorphous silica and largely crystalline hafnia", "design": {"dopant": "Sm", "codopant": "Te", "share": 50}, "added_cations_1e14_per_cm2": {"Sm": 3.63, "Te": 3.63}, "method": "Learned potentials made this structure. NEP89 quenched the two films, and PET-MAD relaxed them, and then, with every mass set to 25 u, melted the middle of the stack at 5000 K, held it at 3200 K for 4.5 ps, cooled it to 1400 K in 9 ps and then to 100 K, and relaxed it. r²SCAN in our DFT code at 500 eV (PAW, Γ point, dipole correction) then relaxed it for up to 12 steps, towards 0.12 eV/Å. Atoms tagged 0 stayed where the potentials put them, and those tagged 2 moved as one body. The undoped stacks' and crystalline oxides' values were calculated beforehand in our DFT code, with the same PAW files. A threshold shift is the vacuum step of a blank, which is the same stack with a layer of HfO₂, less this stack's. The learned potential is poor for open 4f shells, so it melted Y in place of Sm, and only the DFT relaxation tells the two apart. There Sm is trivalent, with its 4f electrons held in the core, so their levels are left out of the gap.", "check_against_measurements": "This method missed its check: for six elements, differences between mean shifts were 0.32 V off, where 0.25 was allowed and predicting no change gives 0.44. That supports a large change's direction, and not its size. The other quantities are unchecked. No measured shift was compared for Sm. No measured shift was compared for Te.", "limits": "There is no silicon channel, gate metal or fixed charge, and the layer was put at the interface by hand. The potentials have no explicit long-range electrostatics. PET-MAD's energies favour large dipoles more than r²SCAN's do, so it probably exaggerates differences between layers. The slab's free faces can set its gap. The melt's height is fixed by an assumed volume for each oxide, which the added thickness mostly repeats.", "note": "This is one small glass. Its step scatters from glass to glass by 0.6 to 1.2 V, depending on the layer, so only the mean of many is a prediction. A state's shares are as our DFT code divides it among the atoms, and another division would give other shares.", "caution": "Some of these results are doubtful; see the notes after them.", "zero_of_the_shifts": "The blank only adds HfO₂ to HfO₂, which should shift nothing, yet its vacuum step lies 0.26 ± 0.05 V from that of the stack with no layer, for an unknown cause. So the zero of these shifts is unsure by about that much, and those from the blank were mostly more negative than the measured ones.", "threshold_shift_of_all_cells_V": {"mean": -0.492, "standard_error": 0.078, "cells": 128, "mean_from_the_stack_with_no_layer": -0.228}, "r2SCAN": {"vacuum_step_hafnia_less_silica_eV": -0.627, "slab_gap_eV": 3.191, "highest_filled_state_shares": {"O": 0.75, "Si": 0.0, "Hf": 0.03, "Sm": 0.0, "Te": 0.22}, "lowest_empty_state_shares": {"O": 0.42, "Si": 0.0, "Hf": 0.05, "Sm": 0.03, "Te": 0.5}, "threshold_shift_V": -0.371, "largest_force_left_eV_per_angstrom": 0.079, "dopants": {"Sm": {"effective_coordination_number": 5.41, "oxygen_bond_angstrom": 2.317, "share_of_its_oxygens_on_Si": 0.53, "share_of_its_oxygens_on_Hf": 0.47}, "Te": {"effective_coordination_number": 3.77, "oxygen_bond_angstrom": 1.962, "share_of_its_oxygens_on_Si": 0.08, "share_of_its_oxygens_on_Hf": 0.69}}, "Si_O_Si_bridges": 43, "oxygens_on_one_Si": 10, "O_O_bonds": 0}, "structure_from_the_learned_potentials": {"cell_angstrom": [10.5, 10.5, 30.0], "elements": "O O Si Si Si Si O Si O O O Si O O O O O O O O Si Si Si Si O O O O O O O Si O O O O O O Si O Si O O O Si Si Si Si O O Si Si Si O O O Si O O O O O O Si Si Si O O O O O O Hf O O O Hf O Hf O O Hf Hf O Hf O O O O Hf O Hf Hf O O O O O O O O O O O O O O O O Hf O O Hf Hf O Hf O O O O Hf Hf Hf O Hf Hf Hf Hf O O O O O O Hf O O O O Hf Hf O O Hf Sm O O O O O O O O O Te Te Te Sm O Sm Sm O Te O O O", "tags": "0100001111100111010100100100001000100110110110111110111110110001001100001121112222212221222111221122212121111112122221121212122112112221121121211111111111111111111111", "positions_angstrom": [[1.488, 1.186, 7.108], [3.947, 1.105, 10.52], [5.208, 3.607, 6.452], [2.001, 6.512, 8.672], [0.108, 1.765, 7.802], [2.524, 10.424, 6.882], [9.501, 5.066, 13.859], [7.013, 2.357, 10.816], [0.232, 3.732, 11.712], [9.626, 1.033, 16.11], [5.8, 2.315, 11.944], [10.142, 4.735, 8.102], [2.964, 9.984, 8.4], [7.797, 8.933, 11.022], [2.258, 9.372, 11.936], [8.543, 2.585, 11.31], [0.076, 7.246, 5.308], [5.664, 7.729, 13.279], [6.92, 10.474, 6.32], [5.604, 10.343, 12.481], [5.449, 0.636, 6.654], [6.545, 5.991, 6.593], [0.188, 4.085, 13.308], [3.738, 6.014, 6.316], [5.057, 3.62, 8.068], [6.692, 3.706, 9.974], [7.717, 6.801, 5.837], [5.443, 2.107, 5.975], [2.614, 6.814, 5.484], [1.752, 9.341, 5.95], [2.118, 7.282, 10.113], [5.653, 4.68, 9.131], [9.348, 0.839, 7.293], [1.266, 7.563, 7.676], [5.35, 9.433, 9.897], [9.539, 5.99, 7.281], [3.376, 6.123, 7.902], [3.387, 1.103, 12.958], [8.163, 5.996, 13.901], [9.103, 8.836, 6.423], [4.701, 1.115, 12.0], [0.05, 1.981, 9.476], [10.342, 3.314, 7.322], [3.935, 9.406, 14.168], [2.608, 5.958, 13.695], [9.23, 7.217, 6.237], [9.831, 3.127, 10.474], [5.55, 9.261, 13.692], [4.769, 5.405, 10.219], [9.342, 4.321, 9.468], [2.668, 10.159, 13.338], [4.172, 0.146, 9.279], [1.508, 7.962, 11.478], [6.816, 5.116, 13.663], [8.259, 6.89, 12.5], [10.391, 8.124, 11.321], [8.932, 8.368, 12.074], [7.96, 9.428, 8.517], [4.751, 1.423, 16.114], [7.102, 0.896, 10.131], [6.523, 4.466, 6.026], [3.907, 4.44, 5.889], [3.986, 0.092, 6.134], [6.996, 9.778, 9.858], [1.427, 7.761, 6.06], [8.323, 10.082, 7.091], [1.608, 4.686, 13.793], [0.075, 2.695, 14.172], [5.176, 6.732, 6.126], [1.083, 5.178, 8.712], [6.45, 5.825, 8.244], [5.37, 0.556, 8.273], [7.525, 1.742, 20.587], [3.753, 5.409, 19.172], [7.438, 4.151, 22.87], [7.499, 0.252, 19.306], [5.721, 9.491, 19.498], [9.222, 5.644, 21.008], [7.438, 7.932, 24.249], [0.443, 6.685, 22.667], [3.938, 4.157, 22.879], [5.688, 5.268, 23.153], [3.936, 7.935, 24.254], [5.075, 4.551, 16.811], [5.688, 0.023, 23.161], [0.438, 4.156, 22.879], [9.188, 1.386, 24.641], [5.666, 2.781, 20.378], [2.187, 1.391, 24.649], [3.938, 2.687, 24.273], [5.688, 1.388, 24.639], [0.292, 6.976, 20.562], [7.44, 6.67, 20.426], [3.917, 0.263, 18.974], [2.188, 9.083, 24.686], [2.188, 3.835, 24.692], [3.716, 2.959, 18.354], [8.885, 9.276, 17.11], [9.184, 3.831, 24.691], [0.441, 9.41, 22.869], [3.93, 1.438, 22.686], [6.472, 9.622, 14.971], [2.186, 6.641, 24.632], [2.197, 7.982, 20.802], [7.436, 1.433, 22.684], [0.443, 0.417, 19.037], [6.662, 2.555, 18.009], [5.631, 5.479, 20.956], [9.214, 2.712, 20.241], [5.594, 4.274, 18.924], [6.061, 10.096, 17.411], [3.926, 6.686, 22.668], [9.242, 9.582, 19.161], [0.44, 7.933, 24.254], [5.69, 9.079, 24.681], [2.188, 0.029, 23.166], [7.438, 9.406, 22.862], [2.237, 8.811, 17.242], [9.272, 0.282, 21.076], [3.936, 9.41, 22.869], [2.186, 9.426, 19.37], [0.438, 2.686, 24.273], [3.9, 1.6, 20.493], [9.189, 6.636, 24.621], [0.36, 1.63, 20.607], [9.188, 5.267, 23.153], [2.188, 5.273, 23.158], [4.024, 6.935, 20.61], [5.591, 0.298, 21.062], [5.691, 3.833, 24.692], [7.16, 8.113, 18.693], [2.236, 0.216, 21.022], [5.686, 6.639, 24.619], [0.44, 1.438, 22.686], [7.438, 2.684, 24.269], [2.006, 5.454, 20.997], [0.42, 8.432, 19.074], [9.187, 9.076, 24.679], [0.2, 7.378, 15.783], [7.173, 8.323, 16.629], [9.189, 0.023, 23.162], [4.038, 8.321, 19.095], [7.436, 6.68, 22.665], [1.649, 6.913, 16.838], [5.785, 6.061, 11.942], [5.796, 8.008, 20.878], [8.995, 8.097, 20.542], [5.218, 7.757, 16.456], [7.156, 5.4, 18.876], [2.915, 6.567, 15.187], [2.182, 4.766, 17.021], [1.562, 10.24, 14.444], [2.198, 2.702, 20.626], [4.092, 5.486, 13.252], [2.002, 4.483, 19.254], [6.581, 1.31, 16.615], [0.003, 2.632, 16.112], [5.276, 6.048, 15.171], [7.75, 6.825, 15.282], [10.221, 9.471, 15.255], [4.03, 9.648, 16.449], [1.738, 2.034, 16.573], [3.447, 3.346, 16.477], [1.862, 6.986, 12.711], [0.978, 6.112, 18.738], [9.164, 9.192, 13.408]]}, "structure_after_r2SCAN": {"cell_angstrom": [10.5, 10.5, 30.0], "elements": "O O Si Si Si Si O Si O O O Si O O O O O O O O Si Si Si Si O O O O O O O Si O O O O O O Si O Si O O O Si Si Si Si O O Si Si Si O O O Si O O O O O O Si Si Si O O O O O O Hf O O O Hf O Hf O O Hf Hf O Hf O O O O Hf O Hf Hf O O O O O O O O O O O O O O O O Hf O O Hf Hf O Hf O O O O Hf Hf Hf O Hf Hf Hf Hf O O O O O O Hf O O O O Hf Hf O O Hf Sm O O O O O O O O O Te Te Te Sm O Sm Sm O Te O O O", "tags": "0100001111100111010100100100001000100110110110111110111110110001001100001121112222212221222111221122212121111112122221121212122112112221121121211111111111111111111111", "positions_angstrom": [[1.488, 1.186, 7.108], [3.926, 1.139, 10.482], [5.208, 3.607, 6.452], [2.001, 6.512, 8.672], [0.108, 1.765, 7.802], [2.524, 10.424, 6.882], [9.444, 4.899, 13.778], [6.986, 2.368, 10.82], [0.245, 3.67, 11.626], [9.245, 0.956, 15.807], [5.753, 2.358, 11.922], [10.142, 4.735, 8.102], [2.964, 9.984, 8.4], [7.73, 8.877, 10.999], [2.127, 9.408, 11.857], [8.52, 2.578, 11.299], [0.076, 7.246, 5.308], [5.753, 7.751, 13.106], [6.92, 10.474, 6.32], [5.6, 10.394, 12.386], [5.449, 0.636, 6.654], [6.545, 5.991, 6.593], [0.17, 3.982, 13.22], [3.738, 6.014, 6.316], [5.057, 3.62, 8.068], [6.696, 3.744, 9.997], [7.717, 6.801, 5.837], [5.443, 2.107, 5.975], [2.614, 6.814, 5.484], [1.752, 9.341, 5.95], [2.115, 7.295, 10.096], [5.653, 4.68, 9.131], [9.348, 0.839, 7.293], [1.266, 7.563, 7.676], [5.324, 9.432, 9.881], [9.539, 5.99, 7.281], [3.376, 6.123, 7.902], [3.34, 1.094, 12.909], [8.142, 5.877, 13.815], [9.103, 8.836, 6.423], [4.662, 1.149, 11.964], [0.02, 1.949, 9.46], [10.342, 3.314, 7.322], [3.927, 9.294, 13.921], [2.503, 5.956, 13.572], [9.23, 7.217, 6.237], [9.801, 3.094, 10.436], [5.548, 9.249, 13.54], [4.663, 5.373, 10.13], [9.319, 4.308, 9.446], [2.651, 10.128, 13.245], [4.172, 0.146, 9.279], [1.419, 7.978, 11.409], [6.815, 4.983, 13.496], [8.314, 6.82, 12.452], [10.319, 8.112, 11.161], [8.914, 8.322, 12.014], [7.96, 9.428, 8.517], [4.445, 1.235, 15.934], [7.077, 0.902, 10.13], [6.523, 4.466, 6.026], [3.907, 4.44, 5.889], [3.986, 0.092, 6.134], [6.975, 9.779, 9.851], [1.427, 7.761, 6.06], [8.323, 10.082, 7.091], [1.583, 4.628, 13.628], [0.077, 2.585, 14.06], [5.176, 6.732, 6.126], [1.083, 5.178, 8.712], [6.45, 5.825, 8.244], [5.37, 0.556, 8.273], [6.998, 1.434, 20.284], [3.237, 5.052, 18.906], [6.914, 3.743, 22.56], [6.988, -0.113, 19.119], [5.227, 9.132, 19.187], [8.706, 5.23, 20.683], [6.915, 7.524, 23.939], [-0.081, 6.278, 22.357], [3.414, 3.749, 22.569], [5.165, 4.86, 22.843], [3.412, 7.527, 23.945], [4.687, 4.156, 16.598], [5.165, -0.384, 22.852], [-0.086, 3.748, 22.569], [8.664, 0.978, 24.332], [5.117, 2.434, 20.219], [1.663, 0.983, 24.339], [3.414, 2.279, 23.963], [5.164, 0.98, 24.329], [-0.213, 6.56, 20.279], [6.967, 6.319, 20.135], [3.389, -0.098, 18.636], [1.664, 8.675, 24.376], [1.664, 3.428, 24.382], [3.288, 2.644, 18.114], [8.575, 9.163, 16.936], [8.661, 3.424, 24.381], [-0.083, 9.002, 22.559], [3.407, 1.03, 22.376], [6.474, 9.592, 14.81], [1.663, 6.233, 24.322], [1.707, 7.596, 20.515], [6.913, 1.026, 22.374], [-0.03, 0.038, 18.762], [6.261, 2.211, 18.017], [5.131, 5.1, 20.65], [8.72, 2.343, 19.945], [5.103, 3.938, 18.763], [5.669, 9.885, 17.174], [3.402, 6.278, 22.359], [8.716, 9.197, 19.015], [-0.084, 7.525, 23.944], [5.166, 8.671, 24.371], [1.664, -0.379, 22.857], [6.914, 8.998, 22.553], [1.596, 8.56, 16.962], [8.801, -0.092, 20.786], [3.413, 9.002, 22.559], [1.642, 9.07, 19.103], [-0.086, 2.278, 23.964], [3.388, 1.224, 20.191], [8.666, 6.228, 24.311], [-0.141, 1.264, 20.313], [8.664, 4.859, 22.843], [1.664, 4.865, 22.848], [3.509, 6.591, 20.3], [5.016, -0.111, 20.744], [5.167, 3.425, 24.382], [6.858, 7.879, 18.451], [1.728, -0.146, 20.726], [5.162, 6.231, 24.31], [-0.084, 1.03, 22.376], [6.914, 2.276, 23.96], [1.459, 5.039, 20.682], [-0.109, 8.044, 18.853], [8.663, 8.669, 24.369], [-0.144, 7.021, 15.488], [6.928, 8.202, 16.369], [8.666, -0.385, 22.852], [3.511, 7.947, 18.737], [6.913, 6.272, 22.355], [1.244, 6.562, 16.605], [5.867, 6.084, 11.775], [5.289, 7.625, 20.525], [8.517, 7.702, 20.393], [5.003, 7.621, 16.202], [6.623, 5.122, 18.549], [2.72, 6.492, 15.102], [1.806, 4.457, 16.692], [1.695, 10.132, 14.506], [1.695, 2.357, 20.31], [3.999, 5.581, 13.091], [1.519, 4.088, 18.949], [6.248, 1.094, 16.497], [-0.325, 2.503, 15.949], [5.164, 5.763, 15.077], [7.612, 6.654, 15.177], [10.192, 9.337, 15.299], [3.512, 9.417, 16.233], [1.312, 1.762, 16.498], [3.071, 3.014, 16.216], [1.706, 7.016, 12.666], [0.505, 5.739, 18.436], [9.207, 9.154, 13.322]]}, "notes_on_the_results": {"known_limit": "Where our DFT code holds a lanthanide's 4f shell in the core, it uses pslibrary's PAW files with an added f projector. That projector was set by agreement with VASP, so a repeat in VASP isn't wholly independent. "}, "run_times": ["melt and quench of 2 cells with the learned potential PET-MAD, 64 runs (166 atoms): 2,149 to 7,914 s each on 4 vCPUs (AMD EPYC, Intel Xeon).", "r²SCAN relaxation in our DFT code, 128 runs (166 atoms): 129 to 959 s each on 16 vCPUs (AMD EPYC, Intel Xeon).", "HSE06 single point in our DFT code, 4 runs (166 atoms): 522 to 1,186 s each on 16 vCPUs (AMD EPYC, Intel Xeon)."]}